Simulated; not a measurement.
{"material": "amorphous Zr₀.₆Ti₀.₄O₂ on GaN", "family": "amorphous insulators on GaN and silicon carbide", "design": {"channel": "GaN", "host": "Zr", "guest": "Ti", "share": 0.4, "nitrogen": 0}, "what": "one periodic stack of amorphous Zr₀.₆Ti₀.₄O₂ and GaN(0001), with two interfaces", "formula": "Ga120Ti14Zr21H18N120O79", "method": "Quenched from the melt with the learned potential PET-MAD, and partly relaxed in r²SCAN with the channel's inner planes held. The barriers use this stack's line-up, HSE06 edges for the channel, and dielectric-dependent PBE0 edges for the vibrating glass. The channel is two mirrored halves, whose backs are capped with hydrogen and face each other across a gap.", "check_against_measurements": {"summary": "Barriers for holes were compared with 18 photoemission values from three groups, mostly of simple oxides on GaN. A change of insulator within one group's values was 0.63 eV off, against 1.03 eV for predicting no change, but among the metal oxides alone it was hardly better than predicting no change. Barriers for electrons failed the same check (1.6 eV off, no better than no change), and oxynitrides, the interface's own dipole and the other properties are unchecked.", "properties": {"barrier for holes": {"bar": "missed, with an error in a change of 0.63 eV, where 0.5 was allowed and predicting no change gives 1.03", "least_change_taken_as_resolved": "0.65 eV"}}, "failed": {"barrier for electrons": "an error in a change of 1.63 eV, against a bar of 0.50 and 1.60 for predicting no change"}}, "known_limit": "Against 12 measured cases on GaN and SiC, ten of this method's conduction edges were within about 0.8 eV, as often high as low. MgO's was about 3 eV too low, and that of an oxide of Al and Ti 1.5 eV too high. So a change in the barrier for electrons between insulators was no better than predicting none.", "caveats": ["By our own rule, a cell is partly crystallised if its cations' strongest Bragg peak is over half a perfect crystal's. Glassy ones have 0.15 to 0.4 of it, and some lie between.", "The hybrid's gaps of these glasses can miss those of real films by about 2 eV either way. Silica's is 9.9 eV against a measured 8.9 (Afanas'ev and Stesmans, 2000), and MgO's barriers on GaN are 2.3 eV for holes and 0.1 for electrons, against a measured 1.2 and 2.8 (Supardan and colleagues, 2019)."], "against_photoemission": "This very pair wasn't compared. In the check's ZrO₂ on GaN, the insulator's conduction edge over the channel's valence edge is 0.32 eV below one group's measured value, and the barrier for holes is 0.75 eV above one group's measured value. This design may miss by another amount.", "quench_ps": 13.8, "partly_crystallised": false, "strongest_bragg_peak_of_the_cations": 0.247, "barriers_ev": {"electrons": 0.788, "holes": 1.049}, "r2scan_gap_at_one_k_point_ev": 2.309, "largest_force_left_ev_angstrom": 0.077, "structure_from_learned_potential": {"lattice_angstrom": [[9.567, 5.524, 0.0], [-9.567, 5.524, 0.0], [0.0, 0.0, 44.455]], "sites_fractional": [["Ga", 0.9969, 0.5022, 0.6309], ["Ga", 0.1612, 0.834, 0.6313], ["Ga", 0.9932, 0.0007, 0.6324], ["Ga", 0.1665, 0.3334, 0.6301], ["Ga", 0.3284, 0.666, 0.6304], ["Ga", 0.3288, 0.1653, 0.6318], ["Ga", 0.4937, 0.4988, 0.63], ["Ga", 0.6621, 0.8358, 0.631], ["Ga", 0.4974, 0.0026, 0.6324], ["Ga", 0.6641, 0.3346, 0.6317], ["Ga", 0.8294, 0.6668, 0.632], ["Ga", 0.8296, 0.168, 0.6307], ["N", 0.1634, 0.6682, 0.6164], ["N", 0.3298, 0.9998, 0.6177], ["N", 0.1614, 0.1639, 0.6169], ["N", 0.3308, 0.5009, 0.6154], ["N", 0.4956, 0.8353, 0.6172], ["N", 0.4967, 0.3324, 0.617], ["N", 0.6627, 0.6678, 0.6177], ["N", 0.8279, 0.0006, 0.6163], ["N", 0.6634, 0.1689, 0.6167], ["N", 0.83, 0.5004, 0.6168], ["N", 0.9934, 0.8345, 0.6172], ["N", 0.9984, 0.3346, 0.6174], ["Ga", 0.1663, 0.667, 0.5728], ["Ga", 0.3331, 0.9999, 0.5733], ["Ga", 0.1658, 0.1658, 0.573], ["Ga", 0.3331, 0.5002, 0.5722], ["Ga", 0.4995, 0.834, 0.5731], ["Ga", 0.4997, 0.3328, 0.5729], ["Ga", 0.6666, 0.6671, 0.5731], ["Ga", 0.833, 0.0001, 0.5728], ["Ga", 0.6662, 0.1669, 0.573], ["Ga", 0.8328, 0.5, 0.5729], ["Ga", 0.999, 0.8337, 0.5732], ["Ga", 0.9998, 0.3336, 0.573], ["N", 0.0, 0.5, 0.5583], ["N", 0.1667, 0.8333, 0.5583], ["N", 0.0, 0.0, 0.5583], ["N", 0.1667, 0.3333, 0.5583], ["N", 0.3333, 0.6667, 0.5583], ["N", 0.3333, 0.1667, 0.5583], ["N", 0.5, 0.5, 0.5583], ["N", 0.6667, 0.8333, 0.5583], ["N", 0.5, 0.0, 0.5583], ["N", 0.6667, 0.3333, 0.5583], ["N", 0.8333, 0.6667, 0.5583], ["N", 0.8333, 0.1667, 0.5583], ["Ga", 0.0, 0.5, 0.5143], ["Ga", 0.1667, 0.8333, 0.5143], ["Ga", 0.0, 0.0, 0.5143], ["Ga", 0.1667, 0.3333, 0.5143], ["Ga", 0.3333, 0.6667, 0.5143], ["Ga", 0.3333, 0.1667, 0.5143], ["Ga", 0.5, 0.5, 0.5143], ["Ga", 0.6667, 0.8333, 0.5143], ["Ga", 0.5, 0.0, 0.5143], ["Ga", 0.6667, 0.3333, 0.5143], ["Ga", 0.8333, 0.6667, 0.5143], ["Ga", 0.8333, 0.1667, 0.5143], ["N", 0.1667, 0.6667, 0.4999], ["N", 0.3333, 1.0, 0.4999], ["N", 0.1667, 0.1667, 0.4999], ["N", 0.3333, 0.5, 0.4999], ["N", 0.5, 0.8333, 0.4999], ["N", 0.5, 0.3333, 0.4999], ["N", 0.6667, 0.6667, 0.4999], ["N", 0.8333, 1.0, 0.4999], ["N", 0.6667, 0.1667, 0.4999], ["N", 0.8333, 0.5, 0.4999], ["N", 0.0, 0.8333, 0.4999], ["N", 1.0, 0.3333, 0.4999], ["Ga", 0.1667, 0.6667, 0.4559], ["Ga", 0.3333, 1.0, 0.4559], ["Ga", 0.1667, 0.1667, 0.4559], ["Ga", 0.3333, 0.5, 0.4559], ["Ga", 0.5, 0.8333, 0.4559], ["Ga", 0.5, 0.3333, 0.4559], ["Ga", 0.6667, 0.6667, 0.4559], ["Ga", 0.8333, 1.0, 0.4559], ["Ga", 0.6667, 0.1667, 0.4559], ["Ga", 0.8333, 0.5, 0.4559], ["Ga", 0.0, 0.8333, 0.4559], ["Ga", 1.0, 0.3333, 0.4559], ["N", 0.0, 0.5, 0.4415], ["N", 0.1667, 0.8333, 0.4415], ["N", 0.0, 0.0, 0.4415], ["N", 0.1667, 0.3333, 0.4415], ["N", 0.3333, 0.6667, 0.4415], ["N", 0.3333, 0.1667, 0.4415], ["N", 0.5, 0.5, 0.4415], ["N", 0.6667, 0.8333, 0.4415], ["N", 0.5, 0.0, 0.4415], ["N", 0.6667, 0.3333, 0.4415], ["N", 0.8333, 0.6667, 0.4415], ["N", 0.8333, 0.1667, 0.4415], ["Ga", 0.0, 0.5, 0.3975], ["Ga", 0.1667, 0.8333, 0.3975], ["Ga", 0.0, 0.0, 0.3975], ["Ga", 0.1667, 0.3333, 0.3975], ["Ga", 0.3333, 0.6667, 0.3975], ["Ga", 0.3333, 0.1667, 0.3975], ["Ga", 0.5, 0.5, 0.3975], ["Ga", 0.6667, 0.8333, 0.3975], ["Ga", 0.5, 0.0, 0.3975], ["Ga", 0.6667, 0.3333, 0.3975], ["Ga", 0.8333, 0.6667, 0.3975], ["Ga", 0.8333, 0.1667, 0.3975], ["N", 0.1667, 0.6667, 0.3831], ["N", 0.3333, 1.0, 0.3831], ["N", 0.1667, 0.1667, 0.3831], ["N", 0.3333, 0.5, 0.3831], ["N", 0.5, 0.8333, 0.3831], ["N", 0.5, 0.3333, 0.3831], ["N", 0.6667, 0.6667, 0.3831], ["N", 0.8333, 1.0, 0.3831], ["N", 0.6667, 0.1667, 0.3831], ["N", 0.8333, 0.5, 0.3831], ["N", 0.0, 0.8333, 0.3831], ["N", 1.0, 0.3333, 0.3831], ["H", 0.3333, 1.0, 0.3601], ["H", 0.1667, 0.1667, 0.3601], ["H", 0.3333, 0.5, 0.3601], ["H", 0.5, 0.8333, 0.3601], ["H", 0.6667, 0.6667, 0.3601], ["H", 0.6667, 0.1667, 0.3601], ["H", 0.8333, 0.5, 0.3601], ["H", 0.0, 0.8333, 0.3601], ["H", 1.0, 0.3333, 0.3601], ["Ga", 0.9979, 0.499, 0.9993], ["Ga", 0.1675, 0.8345, 0.0005], ["Ga", 0.9981, 0.0001, 0.0025], ["Ga", 0.1714, 0.3354, 0.0012], ["Ga", 0.334, 0.6682, 0.9999], ["Ga", 0.3352, 0.1659, 0.0009], ["Ga", 0.5039, 0.4985, 0.0011], ["Ga", 0.6667, 0.8311, 0.9998], ["Ga", 0.5008, 0.0012, 0.0003], ["Ga", 0.6695, 0.3309, 0.9982], ["Ga", 0.834, 0.6667, 0.0003], ["Ga", 0.8307, 0.1602, 0.9984], ["N", 0.1648, 0.6654, 0.0139], ["N", 0.3341, 0.9998, 0.015], ["N", 0.168, 0.1681, 0.015], ["N", 0.3369, 0.5034, 0.0147], ["N", 0.5001, 0.8332, 0.0139], ["N", 0.5037, 0.3303, 0.0145], ["N", 0.6674, 0.6657, 0.0147], ["N", 0.8313, 0.9983, 0.0154], ["N", 0.6683, 0.1654, 0.0141], ["N", 0.8334, 0.4979, 0.0143], ["N", 0.0011, 0.8334, 0.0148], ["N", 0.9994, 0.3308, 0.0125], ["Ga", 0.1662, 0.6663, 0.0581], ["Ga", 0.3337, 0.0001, 0.0586], ["Ga", 0.1672, 0.167, 0.0588], ["Ga", 0.3343, 0.5009, 0.0585], ["Ga", 0.5003, 0.8334, 0.0581], ["Ga", 0.5012, 0.3328, 0.0583], ["Ga", 0.6671, 0.6668, 0.0584], ["Ga", 0.8326, 0.0001, 0.0586], ["Ga", 0.6672, 0.167, 0.0579], ["Ga", 0.8331, 0.4993, 0.058], ["Ga", 0.0001, 0.8329, 0.0586], ["Ga", 0.9993, 0.3326, 0.0576], ["N", 0.0, 0.5, 0.0728], ["N", 0.1667, 0.8333, 0.0728], ["N", 0.0, 0.0, 0.0728], ["N", 0.1667, 0.3333, 0.0728], ["N", 0.3333, 0.6667, 0.0728], ["N", 0.3333, 0.1667, 0.0728], ["N", 0.5, 0.5, 0.0728], ["N", 0.6667, 0.8333, 0.0728], ["N", 0.5, 0.0, 0.0728], ["N", 0.6667, 0.3333, 0.0728], ["N", 0.8333, 0.6667, 0.0728], ["N", 0.8333, 0.1667, 0.0728], ["Ga", 0.0, 0.5, 0.1168], ["Ga", 0.1667, 0.8333, 0.1168], ["Ga", 0.0, 0.0, 0.1168], ["Ga", 0.1667, 0.3333, 0.1168], ["Ga", 0.3333, 0.6667, 0.1168], ["Ga", 0.3333, 0.1667, 0.1168], ["Ga", 0.5, 0.5, 0.1168], ["Ga", 0.6667, 0.8333, 0.1168], ["Ga", 0.5, 0.0, 0.1168], ["Ga", 0.6667, 0.3333, 0.1168], ["Ga", 0.8333, 0.6667, 0.1168], ["Ga", 0.8333, 0.1667, 0.1168], ["N", 0.1667, 0.6667, 0.1312], ["N", 0.3333, 1.0, 0.1312], ["N", 0.1667, 0.1667, 0.1312], ["N", 0.3333, 0.5, 0.1312], ["N", 0.5, 0.8333, 0.1312], ["N", 0.5, 0.3333, 0.1312], ["N", 0.6667, 0.6667, 0.1312], ["N", 0.8333, 1.0, 0.1312], ["N", 0.6667, 0.1667, 0.1312], ["N", 0.8333, 0.5, 0.1312], ["N", 0.0, 0.8333, 0.1312], ["N", 1.0, 0.3333, 0.1312], ["Ga", 0.1667, 0.6667, 0.1753], ["Ga", 0.3333, 1.0, 0.1753], ["Ga", 0.1667, 0.1667, 0.1753], ["Ga", 0.3333, 0.5, 0.1753], ["Ga", 0.5, 0.8333, 0.1753], ["Ga", 0.5, 0.3333, 0.1753], ["Ga", 0.6667, 0.6667, 0.1753], ["Ga", 0.8333, 1.0, 0.1753], ["Ga", 0.6667, 0.1667, 0.1753], ["Ga", 0.8333, 0.5, 0.1753], ["Ga", 0.0, 0.8333, 0.1753], ["Ga", 1.0, 0.3333, 0.1753], ["N", 0.0, 0.5, 0.1897], ["N", 0.1667, 0.8333, 0.1897], ["N", 0.0, 0.0, 0.1897], ["N", 0.1667, 0.3333, 0.1897], ["N", 0.3333, 0.6667, 0.1897], ["N", 0.3333, 0.1667, 0.1897], ["N", 0.5, 0.5, 0.1897], ["N", 0.6667, 0.8333, 0.1897], ["N", 0.5, 0.0, 0.1897], ["N", 0.6667, 0.3333, 0.1897], ["N", 0.8333, 0.6667, 0.1897], ["N", 0.8333, 0.1667, 0.1897], ["Ga", 0.0, 0.5, 0.2337], ["Ga", 0.1667, 0.8333, 0.2337], ["Ga", 0.0, 0.0, 0.2337], ["Ga", 0.1667, 0.3333, 0.2337], ["Ga", 0.3333, 0.6667, 0.2337], ["Ga", 0.3333, 0.1667, 0.2337], ["Ga", 0.5, 0.5, 0.2337], ["Ga", 0.6667, 0.8333, 0.2337], ["Ga", 0.5, 0.0, 0.2337], ["Ga", 0.6667, 0.3333, 0.2337], ["Ga", 0.8333, 0.6667, 0.2337], ["Ga", 0.8333, 0.1667, 0.2337], ["N", 0.1667, 0.6667, 0.2481], ["N", 0.3333, 1.0, 0.2481], ["N", 0.1667, 0.1667, 0.2481], ["N", 0.3333, 0.5, 0.2481], ["N", 0.5, 0.8333, 0.2481], ["N", 0.5, 0.3333, 0.2481], ["N", 0.6667, 0.6667, 0.2481], ["N", 0.8333, 1.0, 0.2481], ["N", 0.6667, 0.1667, 0.2481], ["N", 0.8333, 0.5, 0.2481], ["N", 0.0, 0.8333, 0.2481], ["N", 1.0, 0.3333, 0.2481], ["H", 0.3333, 1.0, 0.271], ["H", 0.1667, 0.1667, 0.271], ["H", 0.3333, 0.5, 0.271], ["H", 0.5, 0.8333, 0.271], ["H", 0.6667, 0.6667, 0.271], ["H", 0.6667, 0.1667, 0.271], ["H", 0.8333, 0.5, 0.271], ["H", 0.0, 0.8333, 0.271], ["H", 1.0, 0.3333, 0.271], ["O", 0.9919, 0.3558, 0.729], ["O", 0.4959, 0.0059, 0.9583], ["Ti", 0.7372, 0.7039, 0.8094], ["O", 0.7007, 0.3238, 0.9572], ["O", 0.7391, 0.5789, 0.7838], ["Ti", 0.1047, 0.6493, 0.8739], ["O", 0.2105, 0.3707, 0.9589], ["Zr", 0.6525, 0.9317, 0.757], ["O", 0.3655, 0.7049, 0.8022], ["O", 0.5189, 0.9184, 0.9062], ["O", 0.4719, 0.6909, 0.8681], ["O", 0.6274, 0.6433, 0.7164], ["O", 0.7765, 0.6631, 0.8522], ["O", 0.1278, 0.822, 0.6716], ["Ti", 0.6498, 0.1635, 0.695], ["O", 0.8082, 0.1238, 0.957], ["O", 0.4959, 0.3695, 0.7212], ["O", 0.4862, 0.4887, 0.6725], ["O", 0.386, 0.3628, 0.7868], ["O", 0.2972, 0.3889, 0.844], ["Zr", 0.1176, 0.9171, 0.7737], ["O", 0.027, 0.1656, 0.8587], ["Zr", 0.3419, 0.8461, 0.9314], ["O", 0.2065, 0.2738, 0.7253], ["O", 0.0266, 0.4831, 0.8572], ["O", 0.998, 0.7965, 0.7376], ["Ti", 0.5916, 0.8706, 0.8733], ["O", 0.529, 0.182, 0.9029], ["Ti", 0.8706, 0.8356, 0.8695], ["Ti", 0.2279, 0.9639, 0.861], ["O", 0.9749, 0.6445, 0.8993], ["Zr", 0.8308, 0.5175, 0.9307], ["O", 0.2325, 0.7945, 0.8491], ["O", 0.6718, 0.4891, 0.9016], ["O", 0.5124, 0.0323, 0.6737], ["Ti", 0.2094, 0.2396, 0.7645], ["O", 0.7742, 0.3032, 0.7764], ["Zr", 0.0052, 0.6812, 0.6982], ["O", 0.5923, 0.2069, 0.73], ["O", 0.0474, 0.892, 0.8524], ["O", 0.1906, 0.8639, 0.9589], ["Zr", 0.157, 0.4944, 0.9333], ["Zr", 0.8193, 0.9551, 0.9314], ["O", 0.1629, 0.1136, 0.8062], ["O", 0.6806, 0.8303, 0.9591], ["O", 0.7822, 0.0809, 0.8984], ["Zr", 0.4755, 0.6895, 0.7022], ["O", 0.8099, 0.1583, 0.6724], ["Ti", 0.6376, 0.3219, 0.8797], ["Ti", 0.6465, 0.4891, 0.6956], ["O", 0.6636, 0.3382, 0.6745], ["O", 0.9624, 0.9157, 0.9075], ["Zr", 0.2407, 0.6525, 0.7602], ["O", 0.9529, 0.0047, 0.6728], ["Ti", 0.198, 0.2695, 0.8784], ["Zr", 0.1337, 0.4663, 0.6987], ["O", 0.1887, 0.1819, 0.9146], ["Zr", 0.7863, 0.7218, 0.7458], ["O", 0.3515, 0.0327, 0.8271], ["Zr", 0.36, 0.5188, 0.8099], ["Zr", 0.6248, 0.3512, 0.7587], ["Ti", 0.3324, 0.3185, 0.6945], ["O", 0.66, 0.7596, 0.7771], ["Zr", 0.6669, 0.1448, 0.9286], ["O", 0.7989, 0.9086, 0.842], ["O", 0.5321, 0.37, 0.854], ["O", 0.3268, 0.6505, 0.6715], ["O", 0.8428, 0.6516, 0.9599], ["O", 0.4912, 0.4601, 0.9606], ["O", 0.8071, 0.91, 0.7305], ["O", 0.3145, 0.6756, 0.958], ["O", 0.2717, 0.1537, 0.8639], ["O", 0.9908, 0.9998, 0.961], ["Ti", 0.3873, 0.8817, 0.8131], ["O", 0.3087, 0.5441, 0.7253], ["O", 0.0531, 0.5533, 0.7783], ["O", 0.9221, 0.8641, 0.7925], ["O", 0.2279, 0.6597, 0.9044], ["O", 0.8159, 0.6371, 0.6738], ["O", 0.2454, 0.9313, 0.9025], ["O", 0.909, 0.2434, 0.8219], ["O", 0.0906, 0.354, 0.8992], ["O", 0.7047, 0.7942, 0.8948], ["O", 0.3172, 0.1801, 0.673], ["O", 0.238, 0.8324, 0.7815], ["O", 0.0231, 0.1822, 0.7734], ["O", 0.0032, 0.4955, 0.9561], ["Zr", 0.9131, 0.2763, 0.8687], ["Zr", 0.379, 0.2341, 0.8226], ["O", 0.5467, 0.2487, 0.7988], ["O", 0.5199, 0.9894, 0.785], ["O", 0.2372, 0.0916, 0.754], ["O", 0.558, 0.5978, 0.8256], ["O", 0.3118, 0.1658, 0.9593], ["Zr", 0.9779, 0.3517, 0.7731], ["Ti", 0.8086, 0.9962, 0.6927], ["Ti", 0.3468, 0.3379, 0.9393], ["O", 0.1461, 0.6511, 0.721], ["O", 0.5497, 0.9528, 0.8409], ["O", 0.0062, 0.5157, 0.6728], ["O", 0.7145, 0.2498, 0.8515], ["O", 0.7662, 0.0379, 0.7928], ["O", 0.193, 0.3519, 0.6715], ["Zr", 0.6798, 0.1562, 0.8102], ["O", 0.7112, 0.0638, 0.7213], ["O", 0.3826, 0.4291, 0.9018], ["O", 0.2077, 0.4458, 0.7788], ["Zr", 0.9559, 0.073, 0.8143], ["Zr", 0.5596, 0.56, 0.873], ["Zr", 0.1407, 0.9958, 0.9336], ["O", 0.7729, 0.5247, 0.7279], ["O", 0.653, 0.8475, 0.6738], ["O", 0.8049, 0.3357, 0.9036], ["O", 0.4653, 0.7985, 0.7374]]}, "structure_after_r2scan": {"lattice_angstrom": [[9.567, 5.524, 0.0], [-9.567, 5.524, 0.0], [0.0, 0.0, 44.455]], "sites_fractional": [["Ga", 0.9997, 0.5033, 0.6309], ["Ga", 0.1638, 0.8355, 0.6312], ["Ga", 0.9955, 0.0024, 0.6322], ["Ga", 0.1695, 0.3351, 0.6301], ["Ga", 0.3315, 0.6679, 0.6304], ["Ga", 0.3317, 0.1679, 0.6314], ["Ga", 0.4967, 0.501, 0.6304], ["Ga", 0.6647, 0.8375, 0.631], ["Ga", 0.4997, 0.0047, 0.6322], ["Ga", 0.6668, 0.3367, 0.6318], ["Ga", 0.8323, 0.668, 0.6319], ["Ga", 0.8317, 0.1693, 0.6309], ["N", 0.166, 0.6697, 0.6164], ["N", 0.332, 0.0018, 0.6176], ["N", 0.164, 0.1656, 0.6169], ["N", 0.3337, 0.5025, 0.6154], ["N", 0.4984, 0.8376, 0.6172], ["N", 0.4996, 0.3351, 0.6169], ["N", 0.6655, 0.6695, 0.6177], ["N", 0.8299, 0.0023, 0.6162], ["N", 0.6659, 0.1709, 0.6167], ["N", 0.8329, 0.502, 0.6167], ["N", 0.996, 0.8361, 0.6172], ["N", 0.0009, 0.3356, 0.6174], ["Ga", 0.1667, 0.6672, 0.5728], ["Ga", 0.3333, 0.0002, 0.5733], ["Ga", 0.166, 0.166, 0.573], ["Ga", 0.3336, 0.5004, 0.5723], ["Ga", 0.4999, 0.8343, 0.5731], ["Ga", 0.5002, 0.3334, 0.573], ["Ga", 0.6669, 0.6672, 0.5732], ["Ga", 0.8331, 0.0003, 0.5728], ["Ga", 0.6665, 0.1673, 0.573], ["Ga", 0.8332, 0.5001, 0.573], ["Ga", 0.9992, 0.8338, 0.5733], ["Ga", 0.0001, 0.3336, 0.5731], ["N", 0.0, 0.5, 0.5583], ["N", 0.1667, 0.8333, 0.5583], ["N", 0.0, 0.0, 0.5583], ["N", 0.1667, 0.3333, 0.5583], ["N", 0.3333, 0.6667, 0.5583], ["N", 0.3333, 0.1667, 0.5583], ["N", 0.5, 0.5, 0.5583], ["N", 0.6667, 0.8333, 0.5583], ["N", 0.5, 0.0, 0.5583], ["N", 0.6667, 0.3333, 0.5583], ["N", 0.8333, 0.6667, 0.5583], ["N", 0.8333, 0.1667, 0.5583], ["Ga", 0.0, 0.5, 0.5143], ["Ga", 0.1667, 0.8333, 0.5143], ["Ga", 0.0, 0.0, 0.5143], ["Ga", 0.1667, 0.3333, 0.5143], ["Ga", 0.3333, 0.6667, 0.5143], ["Ga", 0.3333, 0.1667, 0.5143], ["Ga", 0.5, 0.5, 0.5143], ["Ga", 0.6667, 0.8333, 0.5143], ["Ga", 0.5, 0.0, 0.5143], ["Ga", 0.6667, 0.3333, 0.5143], ["Ga", 0.8333, 0.6667, 0.5143], ["Ga", 0.8333, 0.1667, 0.5143], ["N", 0.1667, 0.6667, 0.4999], ["N", 0.3333, 1.0, 0.4999], ["N", 0.1667, 0.1667, 0.4999], ["N", 0.3333, 0.5, 0.4999], ["N", 0.5, 0.8333, 0.4999], ["N", 0.5, 0.3333, 0.4999], ["N", 0.6667, 0.6667, 0.4999], ["N", 0.8333, 1.0, 0.4999], ["N", 0.6667, 0.1667, 0.4999], ["N", 0.8333, 0.5, 0.4999], ["N", 0.0, 0.8333, 0.4999], ["N", 1.0, 0.3333, 0.4999], ["Ga", 0.1667, 0.6667, 0.4559], ["Ga", 0.3333, 1.0, 0.4559], ["Ga", 0.1667, 0.1667, 0.4559], ["Ga", 0.3333, 0.5, 0.4559], ["Ga", 0.5, 0.8333, 0.4559], ["Ga", 0.5, 0.3333, 0.4559], ["Ga", 0.6667, 0.6667, 0.4559], ["Ga", 0.8333, 1.0, 0.4559], ["Ga", 0.6667, 0.1667, 0.4559], ["Ga", 0.8333, 0.5, 0.4559], ["Ga", 0.0, 0.8333, 0.4559], ["Ga", 1.0, 0.3333, 0.4559], ["N", 0.0, 0.5, 0.4415], ["N", 0.1667, 0.8333, 0.4415], ["N", 0.0, 0.0, 0.4415], ["N", 0.1667, 0.3333, 0.4415], ["N", 0.3333, 0.6667, 0.4415], ["N", 0.3333, 0.1667, 0.4415], ["N", 0.5, 0.5, 0.4415], ["N", 0.6667, 0.8333, 0.4415], ["N", 0.5, 0.0, 0.4415], ["N", 0.6667, 0.3333, 0.4415], ["N", 0.8333, 0.6667, 0.4415], ["N", 0.8333, 0.1667, 0.4415], ["Ga", 0.0, 0.5, 0.3975], ["Ga", 0.1667, 0.8333, 0.3975], ["Ga", 0.0, 0.0, 0.3975], ["Ga", 0.1667, 0.3333, 0.3975], ["Ga", 0.3333, 0.6667, 0.3975], ["Ga", 0.3333, 0.1667, 0.3975], ["Ga", 0.5, 0.5, 0.3975], ["Ga", 0.6667, 0.8333, 0.3975], ["Ga", 0.5, 0.0, 0.3975], ["Ga", 0.6667, 0.3333, 0.3975], ["Ga", 0.8333, 0.6667, 0.3975], ["Ga", 0.8333, 0.1667, 0.3975], ["N", 0.1667, 0.6667, 0.3831], ["N", 0.3333, 1.0, 0.3831], ["N", 0.1667, 0.1667, 0.3831], ["N", 0.3333, 0.5, 0.3831], ["N", 0.5, 0.8333, 0.3831], ["N", 0.5, 0.3333, 0.3831], ["N", 0.6667, 0.6667, 0.3831], ["N", 0.8333, 1.0, 0.3831], ["N", 0.6667, 0.1667, 0.3831], ["N", 0.8333, 0.5, 0.3831], ["N", 0.0, 0.8333, 0.3831], ["N", 1.0, 0.3333, 0.3831], ["H", 0.3333, 1.0, 0.3601], ["H", 0.1667, 0.1667, 0.3601], ["H", 0.3333, 0.5, 0.3601], ["H", 0.5, 0.8333, 0.3601], ["H", 0.6667, 0.6667, 0.3601], ["H", 0.6667, 0.1667, 0.3601], ["H", 0.8333, 0.5, 0.3601], ["H", 0.0, 0.8333, 0.3601], ["H", 1.0, 0.3333, 0.3601], ["Ga", 0.999, 0.4973, 0.9991], ["Ga", 0.1681, 0.8329, 0.0007], ["Ga", 0.9989, 0.9988, 0.0022], ["Ga", 0.1721, 0.3336, 0.001], ["Ga", 0.3344, 0.6658, 1.0], ["Ga", 0.336, 0.1644, 0.0009], ["Ga", 0.5041, 0.497, 0.0007], ["Ga", 0.6677, 0.8297, 0.9992], ["Ga", 0.5013, 0.9997, 0.0001], ["Ga", 0.6703, 0.329, 0.9981], ["Ga", 0.8348, 0.665, 0.9999], ["Ga", 0.8315, 0.1585, 0.9981], ["N", 0.1655, 0.6639, 0.014], ["N", 0.3351, 0.9986, 0.015], ["N", 0.1688, 0.1667, 0.0149], ["N", 0.3375, 0.5015, 0.0146], ["N", 0.5011, 0.8317, 0.0137], ["N", 0.5046, 0.3293, 0.0144], ["N", 0.6682, 0.6644, 0.0144], ["N", 0.832, 0.9967, 0.0151], ["N", 0.6692, 0.1638, 0.014], ["N", 0.8343, 0.4962, 0.0141], ["N", 0.0016, 0.8321, 0.0147], ["N", 0.0004, 0.3293, 0.0125], ["Ga", 0.1662, 0.6661, 0.0581], ["Ga", 0.3339, 0.0, 0.0586], ["Ga", 0.1671, 0.1669, 0.0587], ["Ga", 0.3343, 0.5007, 0.0585], ["Ga", 0.5005, 0.8334, 0.0579], ["Ga", 0.5013, 0.3327, 0.0582], ["Ga", 0.6671, 0.6667, 0.0582], ["Ga", 0.8325, 0.9998, 0.0585], ["Ga", 0.6672, 0.1667, 0.0578], ["Ga", 0.8331, 0.4991, 0.0579], ["Ga", 0.0, 0.8327, 0.0585], ["Ga", 0.9993, 0.3324, 0.0576], ["N", 0.0, 0.5, 0.0728], ["N", 0.1667, 0.8333, 0.0728], ["N", 0.0, 0.0, 0.0728], ["N", 0.1667, 0.3333, 0.0728], ["N", 0.3333, 0.6667, 0.0728], ["N", 0.3333, 0.1667, 0.0728], ["N", 0.5, 0.5, 0.0728], ["N", 0.6667, 0.8333, 0.0728], ["N", 0.5, 0.0, 0.0728], ["N", 0.6667, 0.3333, 0.0728], ["N", 0.8333, 0.6667, 0.0728], ["N", 0.8333, 0.1667, 0.0728], ["Ga", 0.0, 0.5, 0.1168], ["Ga", 0.1667, 0.8333, 0.1168], ["Ga", 0.0, 0.0, 0.1168], ["Ga", 0.1667, 0.3333, 0.1168], ["Ga", 0.3333, 0.6667, 0.1168], ["Ga", 0.3333, 0.1667, 0.1168], ["Ga", 0.5, 0.5, 0.1168], ["Ga", 0.6667, 0.8333, 0.1168], ["Ga", 0.5, 0.0, 0.1168], ["Ga", 0.6667, 0.3333, 0.1168], ["Ga", 0.8333, 0.6667, 0.1168], ["Ga", 0.8333, 0.1667, 0.1168], ["N", 0.1667, 0.6667, 0.1312], ["N", 0.3333, 1.0, 0.1312], ["N", 0.1667, 0.1667, 0.1312], ["N", 0.3333, 0.5, 0.1312], ["N", 0.5, 0.8333, 0.1312], ["N", 0.5, 0.3333, 0.1312], ["N", 0.6667, 0.6667, 0.1312], ["N", 0.8333, 1.0, 0.1312], ["N", 0.6667, 0.1667, 0.1312], ["N", 0.8333, 0.5, 0.1312], ["N", 0.0, 0.8333, 0.1312], ["N", 1.0, 0.3333, 0.1312], ["Ga", 0.1667, 0.6667, 0.1753], ["Ga", 0.3333, 1.0, 0.1753], ["Ga", 0.1667, 0.1667, 0.1753], ["Ga", 0.3333, 0.5, 0.1753], ["Ga", 0.5, 0.8333, 0.1753], ["Ga", 0.5, 0.3333, 0.1753], ["Ga", 0.6667, 0.6667, 0.1753], ["Ga", 0.8333, 1.0, 0.1753], ["Ga", 0.6667, 0.1667, 0.1753], ["Ga", 0.8333, 0.5, 0.1753], ["Ga", 0.0, 0.8333, 0.1753], ["Ga", 1.0, 0.3333, 0.1753], ["N", 0.0, 0.5, 0.1897], ["N", 0.1667, 0.8333, 0.1897], ["N", 0.0, 0.0, 0.1897], ["N", 0.1667, 0.3333, 0.1897], ["N", 0.3333, 0.6667, 0.1897], ["N", 0.3333, 0.1667, 0.1897], ["N", 0.5, 0.5, 0.1897], ["N", 0.6667, 0.8333, 0.1897], ["N", 0.5, 0.0, 0.1897], ["N", 0.6667, 0.3333, 0.1897], ["N", 0.8333, 0.6667, 0.1897], ["N", 0.8333, 0.1667, 0.1897], ["Ga", 0.0, 0.5, 0.2337], ["Ga", 0.1667, 0.8333, 0.2337], ["Ga", 0.0, 0.0, 0.2337], ["Ga", 0.1667, 0.3333, 0.2337], ["Ga", 0.3333, 0.6667, 0.2337], ["Ga", 0.3333, 0.1667, 0.2337], ["Ga", 0.5, 0.5, 0.2337], ["Ga", 0.6667, 0.8333, 0.2337], ["Ga", 0.5, 0.0, 0.2337], ["Ga", 0.6667, 0.3333, 0.2337], ["Ga", 0.8333, 0.6667, 0.2337], ["Ga", 0.8333, 0.1667, 0.2337], ["N", 0.1667, 0.6667, 0.2481], ["N", 0.3333, 1.0, 0.2481], ["N", 0.1667, 0.1667, 0.2481], ["N", 0.3333, 0.5, 0.2481], ["N", 0.5, 0.8333, 0.2481], ["N", 0.5, 0.3333, 0.2481], ["N", 0.6667, 0.6667, 0.2481], ["N", 0.8333, 1.0, 0.2481], ["N", 0.6667, 0.1667, 0.2481], ["N", 0.8333, 0.5, 0.2481], ["N", 0.0, 0.8333, 0.2481], ["N", 1.0, 0.3333, 0.2481], ["H", 0.3333, 1.0, 0.271], ["H", 0.1667, 0.1667, 0.271], ["H", 0.3333, 0.5, 0.271], ["H", 0.5, 0.8333, 0.271], ["H", 0.6667, 0.6667, 0.271], ["H", 0.6667, 0.1667, 0.271], ["H", 0.8333, 0.5, 0.271], ["H", 0.0, 0.8333, 0.271], ["H", 1.0, 0.3333, 0.271], ["O", 0.9951, 0.3519, 0.7293], ["O", 0.4962, 0.0012, 0.9582], ["Ti", 0.7404, 0.7058, 0.8101], ["O", 0.699, 0.3188, 0.957], ["O", 0.7411, 0.5786, 0.7837], ["Ti", 0.1056, 0.6445, 0.8738], ["O", 0.208, 0.3626, 0.9587], ["Zr", 0.6548, 0.9295, 0.7572], ["O", 0.3735, 0.7017, 0.8022], ["O", 0.5149, 0.9132, 0.9065], ["O", 0.4701, 0.6803, 0.8695], ["O", 0.6401, 0.6491, 0.7168], ["O", 0.7803, 0.6555, 0.8526], ["O", 0.1337, 0.8225, 0.6716], ["Ti", 0.6547, 0.1656, 0.6948], ["O", 0.8104, 0.1217, 0.9568], ["O", 0.503, 0.376, 0.7217], ["O", 0.4939, 0.4966, 0.6729], ["O", 0.3946, 0.3602, 0.7868], ["O", 0.2977, 0.3809, 0.8434], ["Zr", 0.129, 0.9175, 0.773], ["O", 0.0289, 0.1576, 0.8584], ["Zr", 0.3398, 0.8382, 0.932], ["O", 0.21, 0.271, 0.7248], ["O", 0.0282, 0.4783, 0.8574], ["O", 0.0079, 0.7986, 0.7367], ["Ti", 0.5864, 0.8618, 0.8746], ["O", 0.5324, 0.1768, 0.9017], ["Ti", 0.877, 0.8282, 0.869], ["Ti", 0.2347, 0.9583, 0.8611], ["O", 0.9744, 0.6384, 0.8991], ["Zr", 0.8322, 0.5124, 0.931], ["O", 0.2392, 0.7889, 0.849], ["O", 0.6739, 0.4841, 0.902], ["O", 0.5158, 0.0376, 0.6733], ["Ti", 0.2197, 0.239, 0.7638], ["O", 0.783, 0.3081, 0.7773], ["Zr", 0.0122, 0.682, 0.6983], ["O", 0.6072, 0.2187, 0.73], ["O", 0.0538, 0.8819, 0.8522], ["O", 0.1903, 0.858, 0.9591], ["Zr", 0.1561, 0.4865, 0.9333], ["Zr", 0.8224, 0.9529, 0.931], ["O", 0.1708, 0.1064, 0.8055], ["O", 0.6813, 0.8277, 0.9583], ["O", 0.7812, 0.0762, 0.8983], ["Zr", 0.4824, 0.6864, 0.7016], ["O", 0.813, 0.1611, 0.6725], ["Ti", 0.6434, 0.3188, 0.8793], ["Ti", 0.6564, 0.4936, 0.6964], ["O", 0.668, 0.3424, 0.6742], ["O", 0.965, 0.9111, 0.9073], ["Zr", 0.2515, 0.6501, 0.7597], ["O", 0.9552, 0.0081, 0.6724], ["Ti", 0.2007, 0.2627, 0.878], ["Zr", 0.1357, 0.463, 0.6989], ["O", 0.1898, 0.1758, 0.9146], ["Zr", 0.7988, 0.7269, 0.747], ["O", 0.361, 0.0293, 0.8278], ["Zr", 0.3657, 0.5144, 0.8099], ["Zr", 0.6341, 0.3567, 0.7597], ["Ti", 0.3408, 0.3236, 0.6948], ["O", 0.6655, 0.7616, 0.778], ["Zr", 0.6669, 0.141, 0.9287], ["O", 0.8123, 0.8948, 0.8382], ["O", 0.5366, 0.3667, 0.8539], ["O", 0.3351, 0.6539, 0.6712], ["O", 0.8442, 0.6487, 0.9597], ["O", 0.4896, 0.4591, 0.9603], ["O", 0.8123, 0.9125, 0.7307], ["O", 0.3132, 0.6679, 0.9581], ["O", 0.2741, 0.147, 0.8637], ["O", 0.9926, 0.9972, 0.9608], ["Ti", 0.3914, 0.8754, 0.8133], ["O", 0.3152, 0.5387, 0.724], ["O", 0.0628, 0.5529, 0.7776], ["O", 0.9304, 0.8621, 0.7896], ["O", 0.2263, 0.6523, 0.9046], ["O", 0.8229, 0.6391, 0.6735], ["O", 0.2469, 0.9253, 0.9028], ["O", 0.9165, 0.2424, 0.8218], ["O", 0.0935, 0.3478, 0.8988], ["O", 0.7101, 0.7964, 0.8932], ["O", 0.3288, 0.189, 0.6725], ["O", 0.2497, 0.8317, 0.7812], ["O", 0.0363, 0.1851, 0.7735], ["O", 0.0034, 0.4903, 0.956], ["Zr", 0.9159, 0.2701, 0.8688], ["Zr", 0.3845, 0.229, 0.8226], ["O", 0.5513, 0.244, 0.7986], ["O", 0.528, 0.9865, 0.7855], ["O", 0.2478, 0.0914, 0.753], ["O", 0.5627, 0.5966, 0.8263], ["O", 0.3142, 0.1613, 0.9593], ["Zr", 0.9859, 0.3517, 0.7736], ["Ti", 0.812, 0.997, 0.6932], ["Ti", 0.3471, 0.3315, 0.9393], ["O", 0.1519, 0.6469, 0.7208], ["O", 0.5563, 0.9443, 0.8412], ["O", 0.0108, 0.5144, 0.6726], ["O", 0.7195, 0.2463, 0.8513], ["O", 0.7788, 0.0436, 0.7912], ["O", 0.1982, 0.3536, 0.6712], ["Zr", 0.6871, 0.1561, 0.8097], ["O", 0.7055, 0.0566, 0.7205], ["O", 0.3841, 0.4194, 0.9015], ["O", 0.2188, 0.4471, 0.7777], ["Zr", 0.9638, 0.071, 0.8132], ["Zr", 0.563, 0.5546, 0.8736], ["Zr", 0.1417, 0.9908, 0.9337], ["O", 0.7838, 0.5301, 0.728], ["O", 0.6582, 0.8485, 0.6736], ["O", 0.8081, 0.3316, 0.9038], ["O", 0.4688, 0.7929, 0.7374]]}, "definitions": "The barrier for holes is the channel's valence edge less the insulator's, and that for electrons is the insulator's conduction edge less the channel's. By our own rule, the glass's valence edge passes over one filled level for every 20 anions, which in oxides usually puts it 0.2 to 0.7 eV under the highest, and with nitrogen can put it further. Its conduction edge passes over up to as many empty levels that are spread over fewer than ten atoms.", "run_times": ["r²SCAN and HSE06 on the channel's crystal (4 atoms): 11 s on 16 vCPUs (Intel Xeon).", "melt, quench and vibrations of the glass with PET-MAD, 6 runs (105 atoms): 2,204 to 2,506 s each on 4 vCPUs (AMD EPYC).", "r²SCAN relaxation of the glass in the DFT code, 6 runs (105 atoms): 229 to 558 s each on 16 vCPUs (AMD EPYC).", "levels of the glass in the DFT code, once with HSE06 and twice with dielectric-dependent PBE0, 6 runs (105 atoms): 241 to 384 s each on 16 vCPUs (AMD EPYC).", "melt and quench of the insulator on the channel with PET-MAD, 10 runs (282 atoms): 758 to 1,678 s each on 16 vCPUs (AMD EPYC, Intel Xeon).", "r²SCAN relaxation of the stack in the DFT code, 10 runs (372 atoms): 337 to 527 s each on 16 vCPUs (AMD EPYC, Intel Xeon)."]}